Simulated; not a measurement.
{"formula": "CuAlTeS", "space_group": "Cc", "property": "point defect", "of": {"defect": "N on S's site"}, "method": {"name": "HSE06 supercell at one k-point, with the atoms held where r²SCAN left them after a search in PBEsol, and corrected for its size", "program": "VASP 6.6.1, with our DFT code for the band gap and the permittivities, and pydefect 0.10.1 for the correction", "known_error": "Only two deep acceptors' levels were checked, which were 0.06 and 0.13 eV deeper than measured; it binds localised holes less deeply than our study in r²SCAN, by up to 2 eV in the widest gaps."}, "notes": ["Charges from +1 to −1 were calculated, in a supercell of 48 atoms whose images lie 10.5 Å apart. There, at one mean-value k-point, away from Γ, VASP relaxed eight defect structures with PBEsol, and then, with r²SCAN, the best at each charge that the defect held. A relaxation stops, often at its first step in the second functional, once it is predicted to gain under 4 meV more in the first or 8 meV in the second, and that gain is counted. One that runs out of steps may have up to 50 meV left. The size correction (after Kumagai and Oba) uses a static permittivity of 9.3 to 9.8 by axis.", "Only the nearest neighbours are listed, so longer bonds may be left out.", "The remaining notes are on the crystal's structure and ground state.", "r²SCAN puts Cu's and Ag's filled d levels too high, so such a compound's gap is typically 0.6 to 1.1 eV too narrow, and can close."], "caution": "Some of these results are doubtful; see the notes after them.", "values": {"host_band_gap_eV": 2.48, "stable_charges": [0, -1], "further_charges_may_be_stable": true, "transition_levels": [{"charges": "0/-1", "above_valence_band_eV": null, "below_conduction_band_eV": null}]}, "structure": {"cell": {"a": 8.003, "b": 8.001, "c": 6.83, "beta": 124.73}, "sites": [["Cu", "4a", 0, 0.1511, 0], ["Al", "4a", 0.0449, 0.3941, 0.4986], ["Te", "4a", 0.148, 0.121, 0.7497], ["S", "4a", 0.15, 0.3788, 0.249]], "relaxed_in": "r²SCAN", "starting_structure": "a calculated one from the Open Quantum Materials Database"}, "ground_state": {"method": "r²SCAN", "program": "our DFT code", "energy_above_hull_meV_per_atom": 45, "magnetic_order": "none"}, "notes_on_the_results": {"notes": ["VASP then ran HSE06 on three of the defect's structures and on the perfect cell, with the atoms held. Those are the states that were stable in r²SCAN or might become so, and the hybrid hasn't tested any other charge. The valence-band top is the perfect cell's highest level, moved by r²SCAN's step from its k-point to the true top, and the gap of 2.5 eV is HSE06's by our DFT code. These values leave out spin–orbit coupling, which narrows the ground state's gap by 0.02 eV.", "As the Fermi level rises through the gap, the defect's charge goes from 0 to −1. (0/−1) isn't settled: at a charge of 0, the study in r²SCAN, with self-interaction taken out, traps its hole, and the hybrid binds it less than that study does, and by under 0.6 eV if at all, on a structure from that study. It isn't known whether the defect can turn positive.", "Counting from the valence-band top, the study from r²SCAN's energies, in the same gap, has (0/−1) at 0.35 eV. That study's energy at a charge of 0 isn't plain r²SCAN's, whose self-interaction tends to spread a carrier. The trapped hole's energy is taken from its orbital, as calculated in the same structure without that carrier.", "At a charge of −1, it has 2 Al at 1.83 Å and 2 Cu at 2.01 Å, where S had 2 Al at 2.30 Å and 2 Cu at 2.31 Å.", "With self-interaction taken out, the study in r²SCAN traps a hole 0.35 eV from the valence-band top, at a charge of 0. Methods can differ by half an eV or more on such a carrier, even on one structure.", "These further numbers aren't settled. A state at a charge of 0 isn't counted, since a carrier is bound less than in r²SCAN with its self-interaction taken out. If it is counted, then by HSE06's own states, at 0 and −1, (0/−1) lies 0.24 eV above the valence-band top.", "No starting structure put a second hole into the first one's distortion, so a state with two may lie lower than any here, which would deepen its level or add one.", "HSE06 often makes so wide a gap too narrow, by a few tenths of an eV or, in the widest, by over 2 eV, so levels may lie further from one edge or both than is given, and one just inside the true gap may be missed."]}, "run_times": {"this_property": ["Our DFT code, r²SCAN single point (8 atoms, 60 k-points): 6 s on 4 vCPUs (AMD EPYC 9R45).", "Our DFT code, HSE06 single point with band energies (8 atoms, 60 k-points, bands at 2 k-points): 96 s on 16 vCPUs (Intel Xeon).", "Our DFT code, r²SCAN single point with band energies (8 atoms, 5×5×5 k-mesh, bands at 4 k-points): 8 s on 4 vCPUs (AMD EPYC 9R45).", "Our DFT code, r²SCAN DFPT Γ-point phonons, permittivity and Born charges with their ground state (8 atoms, 80 k-points, 288-point k-mesh for the density and further k-points of its own for the field's response): 86 s on 16 vCPUs (AMD EPYC).", "pydefect, finite-size charge corrections, 12 runs: 2 to 3 s each on 4 vCPUs (AMD EPYC), summing to 25 s.", "Its runs, timed or not, include those on the perfect crystal, and the semilocal search for the defect's structures."]}}